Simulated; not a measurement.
{"fragment": "CHCH(O)CHC", "formula": "C4H3O", "face": "Ru(0001)", "about": "Part of a network of reactions for the thermal atomic layer deposition of Ru on itself. The slab was cut from the crystal at rev-vdW-DF2's lattice (a = 2.711, c = 4.276 Å), and is 6.4 Å thick, with its lowest 50% of atoms held. In rev-vdW-DF2's tests of this slab with Cl, CO and an adatom, a finer k-mesh than the energies' moved an energy of adsorption by up to 0.01 eV (0.5%), a wider cell (where the site was the same) by 0.01 eV (0.6%), and more held layers by 0.07 eV (3.3%), where the percentages are of those energies' mean size.", "method": "Plane-wave PAW DFT. rev-vdW-DF2 made the structures and vibrations, from starts that learned potentials proposed, and r²SCAN+rVV10, optB88-vdW and RPBE are single points on those structures. optB88-vdW is close kin to rev-vdW-DF2, so their agreement shows little, and RPBE has no dispersion, so it binds large fragments too weakly. A star marks what is adsorbed. Each fragment is alone in its cell on a clean face, where a film that grows is crowded and rough. Energies are electronic, with no zero-point energy unless they say so. The slab is Ru64, with its lowest 32 atoms held, in a cell of 1.02 nm² by 22.5 Å, with a dipole correction. Its k-mesh is 2×2 shifted for structures and 3×3 shifted for energies, which are extrapolated from a Gaussian smearing of 0.2 eV. Each energy had a search for lower electronic states. rev-vdW-DF2's also tested for a magnet, and the other methods have spin only where it found one. Free molecules and solids were relaxed in rev-vdW-DF2 too, in cells and meshes of their own, and each method has one cutoff for them and the slab. Atoms count as bonded within 1.22 times the sum of their covalent radii plus 0.1 Å, and hollows of different stacking aren't told apart. Wavenumbers are with the slab held still, so by the reduced mass the stretch of a bond to one of its atoms is too low, by up to about half where that atom is much the lighter.", "search": "The learned potential PET-MAD relaxed 112 starts, which were made by docking it at random sites. It then tried 96 changes to the lowest. Another learned potential relaxed 144 more starts. DFT relaxed 5 of the proposed structures.", "known_errors": ["Against 9 binding energies of H, O and small molecules on Ru, Rh and Ir, derived from measurements, the mean absolute error was 0.33 eV (29% of the mean size) in rev-vdW-DF2, 0.49 (43%) in r²SCAN+rVV10, 0.33 (29%) in optB88-vdW and 0.29 (25%) in RPBE. In rev-vdW-DF2, all of them were too strong. RPBE's error is mostly that of NH₃ and two alkanes, which it binds too weakly or not at all. In rev-vdW-DF2, 7 differences between them of over 0.2 eV (0.61 on average) were 25% off, and 100% had the right sign. So rev-vdW-DF2 missed our pass mark (0.2 eV and 25%, with differences under 50% off and 85% right in sign). Trends between faces are barely tested. No measured case had a halogen, a precursor or a large ligand, or was on Mo or a compound.", "A random 75 early fragments were searched again, about three times as hard and from another seed. In rev-vdW-DF2 that found a state over 0.1 eV lower (3% of a mean formation energy) in 6 of them, by at most 0.8 eV. The larger ones among them had had about 50 to 65 starts on PET-MAD, where later ones have 112."], "first_starts_that_became_something_else_on_PET-MAD": {"CHC(O)CHC* + H*": 12, "CCHCHCHO*": 5, "CH2C(O)CHC*": 5, "CCHCHO* + CH*": 5, "others": 6}, "formation_energy_eV": {"reaction": "4 CH4(g) + H2O(g) → CHCH(O)CHC* + 7.5 H2(g)", "rev-vdW-DF2": 4.15, "r²SCAN+rVV10": 4.54, "optB88-vdW": 4.28, "RPBE": 6.09, "range": "1.94 eV, 41% of their mean size (0.39 eV without RPBE)", "signs": "agree"}, "in_rev-vdW-DF2": {"bonded": "C to 3 Ru (×2); C to 1 Ru; O to 2 Ru", "bonds_to_the_slab_Å": {"C1–Ru(s)": [2.0, 2.02, 2.08], "C2–Ru(s)": [2.23], "C6–Ru(s)": [2.07, 2.09, 2.39], "O8–Ru(s)": [2.04, 2.33]}, "own_bonds_Å": {"C1–C2": 1.42, "C2–H3": 1.09, "C2–C4": 1.51, "C4–H5": 1.1, "C4–C6": 1.56, "C6–H7": 1.12, "C4–O8": 1.49}, "bader_charge_e": -1.33, "bader_charges_e": {"C1": -0.47, "C2": -0.1, "H3": 0.06, "C4": 0.43, "H5": 0.04, "C6": -0.41, "H7": 0.03, "O8": -0.9}, "work_function_eV": {"clean": 5.3, "with_it": 4.87}, "d_band_centre_of_the_bonded_atoms_when_clean_eV": -1.46, "largest_move_of_a_slab_atom_Å": 0.13, "wavenumbers_cm-1": "154 233 288 391 406 442 477 495 506 565 670 688 745 805 832 962 1050 1145 1207 1213 1316 2715 2924 3051", "poses_and_their_eV_above_it_on_the_structures_mesh": [["C to 3 Ru (×2); C to 1 Ru; O to 2 Ru", 0.0], ["C to 3 Ru (×2); C to 1 Ru; H to 1 Ru; O to 2 Ru", 0.17], ["C to 3 Ru; C to 1 Ru; C to 2 Ru; O to 1 Ru", 0.22], ["C to 3 Ru; C to 1 Ru; C to 2 Ru; O to 2 Ru", 0.23]], "structure_Å": "C1 0.00 0.00 1.30; C2 0.79 -0.83 2.14; H3 1.54 -0.43 2.83; C4 0.22 -2.21 2.38; H5 0.11 -2.46 3.45; C6 -1.09 -2.32 1.54; H7 -1.93 -2.78 2.11; O8 1.09 -3.27 1.80; Ru(s) 1.39 -0.82 -0.01; Ru(s) -0.02 1.59 0.10; Ru(s) -1.42 -0.84 0.13; Ru(s) -2.73 -3.18 0.03; Ru(s) 0.03 -3.28 0.05; Ru(s) 2.64 -3.15 0.07"}, "run_times": ["a search for a fragment's poses with the learned potential PET-MAD (72 atoms): 387 s on 16 vCPUs (AMD EPYC).", "relaxations with a learned potential, and not DFT (72 atoms): 34 s on one shared H100.", "rev-vdW-DF2 relaxation of a slab, 6 runs (64 to 72 atoms): 29 to 101 s each on 16 vCPUs (AMD EPYC).", "rev-vdW-DF2 single point on a slab, with a search for lower electronic states, 3 runs (64 to 72 atoms): 16 to 310 s each on 16 vCPUs (AMD EPYC).", "r²SCAN+rVV10 single point on a slab, with a search for lower electronic states, 2 runs (64 to 72 atoms): 130 to 147 s each on 16 vCPUs (AMD EPYC).", "optB88-vdW single point on a slab, with a search for lower electronic states, 2 runs (64 to 72 atoms): 32 to 71 s each on 16 vCPUs (AMD EPYC).", "RPBE single point on a slab, with a search for lower electronic states, 2 runs (64 to 72 atoms): 24 to 50 s each on 16 vCPUs (AMD EPYC).", "rev-vdW-DF2 force constants of an adsorbate by finite differences in the DFT code, 2 runs (72 atoms): 360 to 393 s each on 16 vCPUs (AMD EPYC)."]}